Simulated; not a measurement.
{"formula": "Nb3Fe", "space_group": "Pm-3n", "property": "magnetic ground state among collinear orders", "method": {"name": "r²SCAN", "program": "dft", "known_error": "On metals of V to Ni other than oxides and halides in our tests, it told rightly whether a magnet has a net moment or is an antiferromagnet in 82 of 96, made strong magnets' net moments 14% too large on average, and gave moments to 13 of 22 that have no magnetic order. Its competing phases and elements may have used any of our builds. Put on one zero, their energies agreed within 0.13 meV per atom in nine of ten, but about one magnetic run in fifty ended in another state."}, "notes": ["The moments are spins alone, and a site's is that within a sphere whose radius is about 0.4 of its atom's shortest bond.", "r²SCAN puts the magnetic metals Cr, Fe and Co too low in energy beside many of their compounds, so one that has been made can seem unstable, most of all where that element is among its competing phases.", "Plain r²SCAN's moments in the antiferromagnetic metals that we tested were about right where the measured ones are large, but 1 to 2 μB too high where those are about 2 μB or less. Plain r²SCAN also gives moments, small or large, to many metals that have no magnetic order."], "caution": "Some of these results are doubtful; see the notes after them.", "values": {"magnetic_order": "antiferromagnetic", "kind_of_order_is_decided_in_this_method": true, "net_moment_μB_per_formula_unit": 0.0, "site_moments_μB": {"Fe": [2.52, -2.52]}, "list_of_orders": [{"order": "the ground state's order (spins opposed in half of the Fe–Fe pairs at 4.43 Å and all at 5.12 Å)", "energy_meV_per_magnetic_atom": -87}, {"order": "spins opposed in half of the Fe–Fe pairs at 4.43 Å and 2/3 at 5.12 Å", "energy_meV_per_magnetic_atom": -17.2}, {"order": "parallel spins", "energy_meV_per_magnetic_atom": 0}, {"order": "spins opposed in half of the Fe–Fe pairs at 4.43 Å and 1/3 at 5.12 Å", "energy_meV_per_magnetic_atom": 13.3}, {"order": "spins opposed in all of the Fe–Fe pairs at 4.43 Å and none at 5.12 Å", "energy_meV_per_magnetic_atom": 171}]}, "structure": {"cell": {"a": 5.101}, "sites": [["Nb", "6c", 0.25, 0, 0.5], ["Fe", "2a", 0, 0, 0]], "relaxed_in": "r²SCAN", "starting_structure": "a calculated one from the Alexandria database"}, "ground_state": {"method": "r²SCAN", "program": "dft", "energy_above_hull_meV_per_atom": 43}, "notes_on_the_results": {"notes": ["By their coarse meshes of k-points, the list's energies can be several meV off.", "Spins are opposed in half of the Fe–Fe pairs at 4.42 Å and in all at 5.10 Å. The spins form (111) layers 1.5 Å apart, two up and two down.", "This is the lowest state found from six collinear starts. The list's distances and energies, per Fe, are from rougher runs with fewer k-points, on the structure relaxed from parallel spins. With the two compared states relaxed and with the full k-points, this state lies 95 meV per Fe below parallel spins. The list leaves out the state without moments, which lies at +294."]}}